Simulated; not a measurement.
{"formula": "VRhPdZn", "space_group": "P4mm", "property": "relaxed structure and formation energy", "method": {"name": "r²SCAN", "program": "dft", "known_error": "On magnetic metals in our tests, it missed measured formation enthalpies by 0.08 eV per atom and volumes by 2% on average. Its competing phases and elements may have used any of our builds. Put on one zero, their energies agreed within 0.13 meV per atom in nine of ten, but about one magnetic run in fifty ended in another state."}, "notes": ["A learned potential took the relaxation's first steps, and DFT finished it. No distortion of lower symmetry was looked for, except any that an order of spins or orbitals brings, so the crystal may be unstable against one.", "The hull is built from a list of measured and predicted phases of these elements, in the same method. Most of those were relaxed by a learned potential and then loosely by DFT, which in a few left the potential's cell as it was.", "In our tests the cohesive energies of 22 transition metals missed by 0.4 eV per atom on average, and a compound carries its elements' errors in proportion.", "The states at the Fermi level are averaged over about 0.1 eV.", "Our list of phases has no other structure of this formula, so none was compared.", "A non-collinear magnetic order, of which none was calculated, may be lower.", "r²SCAN can give a metal moments that are too large, or that the real one lacks, and can choose the wrong order."], "caution": "Some of these results are doubtful; see the notes after them.", "values": {"formation_energy_eV_per_atom": -0.449, "energy_above_hull_meV_per_atom": 70, "cohesive_energy_eV_per_atom": 4.37, "band_gap_eV": 0.0, "states_at_fermi_level_per_eV_per_atom": 0.44, "unenhanced_sommerfeld_coefficient_mJ_per_K2_per_mol_of_atoms": 1.05, "density_g_per_cm3": 9.77, "volume_Å3_per_atom": 13.84, "magnetic_order": "antiferromagnetic", "kind_of_order_is_decided_in_this_method": true, "net_moment_μB_per_formula_unit": 0.0, "dimensions_of_bonding": 3, "is_polar": true, "nearest_neighbours_Å": {"V–Rh": 2.56, "Rh–Zn": 2.64, "Pd–Zn": 2.66}, "neighbours": {"V": "4 Rh at 2.56 Å, 4 Pd at 2.73 Å and 4 V at 2.82 Å [cuboctahedron]", "Rh": "4 V at 2.56 Å, 4 Zn at 2.64 Å and 4 Rh at 2.82 Å [cuboctahedron]", "Pd": "4 Zn at 2.66 Å, 4 V at 2.73 Å and 4 Pd at 2.82 Å [cuboctahedron]", "Zn": "4 Rh at 2.64 Å, 4 Pd at 2.66 Å and 4 Zn at 2.82 Å [cuboctahedron]"}, "shortest_distances_of_other_pairs_Å": {"V–Zn": 3.34, "Rh–Pd": 3.47}, "lowest_mixture_of_other_formulas": [{"formula": "PdZn", "space_group": "P4/mmm", "share_of_atoms": 0.5, "formation_energy_eV_per_atom": -0.596, "structure_is_from": "the Materials Project"}, {"formula": "VRh", "space_group": "Cmmm", "share_of_atoms": 0.5, "formation_energy_eV_per_atom": -0.442, "structure_is_from": "the Materials Project"}], "energy_above_that_mixture_meV_per_atom": 70}, "structure": {"cell": {"a": 2.822, "c": 6.952}, "sites": [["V", "1a", 0, 0, 0], ["Rh", "1b", 0.5, 0.5, 0.2312], ["Pd", "1b", 0.5, 0.5, 0.7323], ["Zn", "1a", 0, 0, 0.4803]], "relaxed_in": "r²SCAN", "before_relaxation": {"source": "a calculated one from the Alexandria database", "space_group": "P4mm", "cell": {"a": 2.81, "c": 7.15}, "sites": [["V", "1a", 0, 0, 0], ["Rh", "1b", 0.5, 0.5, 0.2324], ["Pd", "1b", 0.5, 0.5, 0.7385], ["Zn", "1a", 0, 0, 0.4835]]}}, "notes_on_the_results": {"notes": ["The formation energy is relative to bcc V, fcc Rh, fcc Pd (ferromagnetic in r²SCAN, unlike the real metal; the moments lower that metal by about 10 meV per Pd atom) and hcp Zn.", "In its magnetic order, a distortion shifts atoms by up to 0.06 Å, which is averaged out in the structure that is given."]}, "run_times": {"relaxation_and_ground_state": ["The learned potential PET-OMat, first guess at the structure, which DFT may not use (4 atoms): 8 s on 4 vCPUs (AMD EPYC).", "r²SCAN single point, 13 runs: from 8 s (4 atoms, 192 k-points, spin-polarised) to 49 s (8 atoms, 810 k-points, spin-polarised) on 4 vCPUs (AMD EPYC), summing to 4.0 min.", "r²SCAN single point, 7 runs (spin-polarised): from 18 s (8 atoms, 2,304 k-points) to 1.8 min (16 atoms, 1,152 k-points) on 16 vCPUs (AMD EPYC), summing to 4.1 min.", "r²SCAN relaxation (4 atoms, 726 k-points, spin-polarised, 6 steps): 14 s on 4 vCPUs (AMD EPYC).", "r²SCAN relaxation, 6 runs (spin-polarised): from 25 s (8 atoms, 810 k-points, 7 steps) to 40 s (16 atoms, 216 k-points, 6 steps) on 16 vCPUs (AMD EPYC), summing to 3.2 min.", "r²SCAN single point with band energies (16 atoms, 1,152 k-points, bands at 191 k-points, spin-polarised): 97 s on 16 vCPUs (AMD EPYC).", "Together these used 2.7 vCPU-hours."]}}